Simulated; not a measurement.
{"formula": "ZnGa2Se3S", "space_group": "P1", "property": "spin–orbit splittings at the band edges", "method": {"name": "r²SCAN with spin–orbit coupling", "program": "dft", "known_error": "In our tests on 11 semiconductors with no atom heavier than tellurium, r²SCAN's split-off energies were typically 5% under the measured ones (in Carrier and Wei, arXiv:cond-mat/0403409), while its gaps are usually too narrow, and its spin splittings have had only one test against measurement (Sakano et al., arXiv:1205.3005)."}, "notes": ["The bands, and so the gap, were made self-consistent with spin–orbit coupling, with no atom moved.", "The remaining notes are on the crystal's structure and ground state.", "The gap in r²SCAN is typically 20 to 30% too narrow, by our tests."], "values": {"r²SCAN_gap_without_the_coupling_eV": 2.2, "r²SCAN_gap_with_the_coupling_eV": 2.09, "valence_top_at": "Γ", "conduction_bottom_at": "Γ", "valence_split_off_energy_eV": 0.32, "valence_spin_splitting_meV": 0, "valence_spin_splitting_coefficient_α_eV_Å": 0.11, "conduction_spin_splitting_meV": 0, "conduction_spin_splitting_coefficient_α_eV_Å": 0.13}, "structure": {"cell": {"a": 5.497, "b": 5.516, "c": 6.636, "alpha": 114.56, "beta": 113.7, "gamma": 90.62}, "sites": [["Zn", "1a", 0, 0, 0], ["Ga", "1a", 0.5117, 0.5116, 0.0023], ["Ga", "1a", 0.7547, 0.2665, 0.51], ["Se", "1a", 0.1374, 0.1189, 0.7362], ["Se", "1a", 0.3802, 0.8766, 0.2702], ["Se", "1a", 0.8995, 0.4077, 0.2699], ["S", "1a", 0.6274, 0.6269, 0.7513]], "relaxed_in": "r²SCAN", "starting_structure": "a calculated one from the Open Quantum Materials Database"}, "ground_state": {"method": "r²SCAN", "program": "dft", "energy_above_hull_meV_per_atom": 4, "magnetic_order": "none"}, "notes_on_the_results": {"notes": ["Without the coupling, the valence edge at Γ has three levels within 138 meV. With it, the second pair of levels there lies 81 meV lower than the first, and the third 377 meV lower. That fits one threefold level which the crystal field has split, with a split-off energy of 315 meV, though the levels' orbitals weren't examined.", "Without the coupling, the conduction edge isn't a threefold level that lies clear of the other bands, so it gets no split-off energy.", "Spins at the valence edge: the band's two branches lie within 1 meV of each other. Near Γ they part by 2αk, with a linear coefficient α of 0.11 eV Å roughly along [0 3 1] and next to nothing across it. The spins keep mostly to one axis, roughly along [3 −1 2]. Their component along it makes up 100% of their squared length, with each direction of k weighted by its splitting squared. Rashba's pattern makes up 46% of the spins' squared length, with the same weights.", "Spins at the conduction edge: the band's two branches lie within 1 meV of each other. Near Γ they part by 2αk, with a linear coefficient α of 0.13 eV Å roughly along [1 −3 −3], 0.09 roughly along [3 2 1], and next to nothing at right angles to both. The spins circle round the point at right angles to k, in Rashba's pattern. Their component along any one axis makes up at most 66% of their squared length, with each direction of k weighted by its splitting squared. Rashba's pattern makes up 91% of the spins' squared length, with the same weights."]}, "run_times": {"this_property": ["r²SCAN+SOC single point with band energies (7 atoms, 64 k-points, with a search for the band edges over many further k-points): 34 s on 16 vCPUs (AMD EPYC)."]}}